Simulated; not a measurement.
{"film": "amorphous In–Ga–Zn oxide (In:Ga:Zn = 2:1:2)", "defect": "one F in place of an O", "series": "F atoms in place of O in amorphous In–Ga–Zn oxide (In:Ga:Zn = 2:1:2), from site to site", "method": "Plane-wave PAW DFT in our DFT code, at the one k-point (¼, ¼, ¼) and at the film's own fixed lattice. r²SCAN found the structures, with the middle of a smooth cutoff at 330 eV in the searches and then at 540 eV. HSE06, DD-PBE0 and HISS are single points at those structures, at 510 eV. DD-PBE0 has 1/ε∞ = 0.265 of exact exchange, by the film's calculated ε∞, and HISS is a double range-separated hybrid. An even number of electrons was relaxed without spin, and then tested for a lower magnetic state in r²SCAN, but not in the hybrids. \"HSE06, relaxed\" is no single point, but has each structure converged again in HSE06. At each charge DFT relaxed starting structures about the site. Where a first round of those gave a form of the wanted sort, with an even number of electrons, a learned potential proposed more. The lowest form of that sort was taken, which needn't be the lowest in the cell. Where hops were searched, it then settled, step by step, into any lower minimum that it reaches with its charge kept, either over less than 0.2 eV or, if that minimum is no hop away, by a way no higher than its lowest hop. The film wasn't annealed about it. At +1 it's the ion F⁻ at the chosen O's site, or within 2.5 Å of it. At −1, r²SCAN searched for a form that traps two further electrons on metals, of which one lies within 4.2 Å of that site or of the ion. Where there is none, or the level (+1/−1) lies over the conduction edge, it's a shallow donor as far as this search shows, and any such trap is at most metastable. Its starts had the ion at or beside its site, so that form and level are for an ion that has had no time to diffuse away. Parting into a neutral vacancy and a distant ion is often lower, and is estimated apart, where both were calculated. That adds the vacancy's formation energy to that of the added ion that is its cell's lowest in r²SCAN, with no interaction or barrier. Charge 0 wasn't searched, since all three traps of one electron that we tested gave it to the band in a larger cell. A formation energy has the Fermi level at the same method's conduction edge, counts F from ½F₂ and O from ½O₂ at rest, and has Kumagai and Oba's correction for a charge's images. A level (q/q′) is the Fermi level at which those charges' lowest forms tie. Unless they say otherwise, levels are counted from the same method's conduction edge in the perfect cell, with its atoms at rest, so a positive one is in the band. The valence edge is that cell's highest filled level, and a level under it means that the holes would rather be in the band. Two charges' forms may lie at different places, and what is calculated from both then includes the energy of that move. The edges are from a 2×2×2 mesh through Γ. Electrons that spread over more than a quarter of the atoms are the band's, and give no value. Atoms' charges and spins, lengths and harmonic wavenumbers are r²SCAN's, the last with all but the defect's own atoms held. A free energy adds the ideal gases, those atoms' modes and an O₂'s spin states, less the chosen O's three modes for each O of the film that those atoms include or replace, and no other change in the film's vibrations or edges. To see whether the glass itself had relaxed, each of r²SCAN's forms was undone and relaxed, which can miss a gain. A form one hop away wasn't, and may include one. It's the end of a hop that was recorded, and others may end lower. In, Ga and Zn count as bonded to O, F or N within 2.65, 2.35 and 2.5 Å, and to Cl within 0.35 more. Two anions are bonded within 2.1 Å, or 2.3 with Cl. A metal's count of O leaves out an added O₂. Its bond to O is broken or made if it passes that length by 0.15 Å on both sides. Coordinates are in Å from the middle of the defect's anions, or from the O that has most of a lone hole, as are a form's distances to the chosen site and to other forms. The film's change leaves out any atom that is added or taken out, with its bonds.", "film's_making": "The film is modelled by 7 cubic, periodic and stoichiometric cells of 161 atoms, with no surface and no hydrogen of their own. A learned potential cooled each from a melt, at 10 K/ps from 1,900 to 700 K, at no pressure. 1 more of this film's cells was dropped for beginning to crystallise. r²SCAN relaxed the cells to zero pressure, though a cube keeps a shear stress of about 1 GPa, and aged them: it put a vacancy (neutral, and +2) or a proton at each O, or a hydride beside each metal atom, relaxed, undid that and relaxed again, and kept any form that was over 0.04 eV lower with no O–O or metal–metal bond. A wider search can still find lower ones. A sputtered or ALD film isn't made so, and its structure may differ.", "known_errors": "At 30 sites of ten such defects in three compositions, r²SCAN's search was repeated with up to twice the starts and other random shakes. Of their 55 forms, 51 kept their energy within 0.05 eV. The other four differed by 0.3 to 0.5 eV (20 to 35% of r²SCAN's mean gap), two each way, so a search can miss a lower form. The two that fell were among the five traps beside F or Cl, so the level (+1/−1) may well be too high, there by 0.15 eV. In cells four times as large, relaxed again in r²SCAN at the lower cutoff and with no new search, 55 formation energies moved by 0.13 eV, and 39 levels by 0.12 (root mean squares; both about 9% of that gap). Those of charged added O, of two holes and of two trapped electrons moved by up to 0.5. At the same structures, 16 r²SCAN levels differed in VASP by 0.04 eV, and 47 formation energies by 0.08 (root mean squares; 3 and 6% of that gap). From each method's conduction edge, 27 two-electron levels of added O, and of N, F or Cl in an O's place, lay on average 0.60 eV higher in r²SCAN than in the RPA with G₀W₀'s edge, and 0.42 higher in HSE06 (20 and 14% of G₀W₀'s gap). DD-PBE0's and HISS's differed from the RPA's by 2 and 4% of it (root mean squares).", "lab_check": "No energy or level of this defect in an amorphous film was compared with a measurement, so those and their trends with composition are unchecked. In crystals, the enthalpies of making ZnF₂ and GaF₃ from their metals' oxides and F₂, with O₂ given off, were compared with measured ones, at 298 K and with r²SCAN's harmonic modes. HSE06's were 2.5% off (0.05 eV for each F; a root mean square), within our bar of 0.2 eV, r²SCAN's and DD-PBE0's 3%, and HISS's 6%. In crystalline In₂O₃ and ZnO, r²SCAN's search found no form that traps further electrons. That agrees with measured films of In₂O₃ and (Mg,Zn)O, in which F is a shallow donor, though most of their F gives no carrier. HSE06's gap of amorphous InGaZnO₄ is 21% under measured ones, and DD-PBE0's and HISS's are 8 to 9% over.", "cell": {"atoms": "In28 Ga14 Zn28 O91", "side_Å": 12.69, "film's_density_g/cm³": 6.03}, "site": "cell 7, site 71 (In2Ga), an O that was chosen at random, apart from its cell's others", "that_O_in_the_perfect_film": {"its_metals_(and_how_many_O_each_has)": "Ga at 1.90 Å (5 O), In at 2.04 Å (4 O), In at 2.11 Å (6 O)", "Bader_charge_e": -1.29, "electron's_potential_energy_over_the_mean_at_O_eV": 0.12, "atoms_within_3.5_Å_of_it_xyz": "O 0.00 0.00 0.00; Ga -1.64 -0.94 0.13; In -0.26 2.02 -0.21; In 1.23 -1.06 1.34; O -0.58 -2.31 1.22; O -2.41 -0.01 -1.37; O -2.43 -0.19 1.74; O 1.87 -2.56 -0.48; O 1.48 2.56 -1.24; O 0.84 2.73 1.50; Ga 1.24 -2.12 -2.17; O 3.17 -0.44 1.03; Zn -1.46 -0.87 -2.92; O 0.52 -0.43 3.31; O -0.52 -2.43 -2.33; O -2.16 2.64 0.24; O 2.55 -0.69 -2.18; O -0.08 0.41 -3.40"}, "cell's_gap_eV": {"r²SCAN": 1.11, "HSE06": 2.23, "DD-PBE0": 3.07, "HISS": 3.14, "HSE06, relaxed": 2.27}, "calculated_static_permittivity_in_the_correction": 13.2, "charges": [{"charge": "+1", "starting_structures": "26", "it_is": "a fluoride ion", "its_anions": [{"atom": "F", "its_metals_(and_how_many_O_each_has)": "In at 2.06 Å (5 O), In at 2.15 Å (5 O)", "Bader_charge_e": -0.79}], "from_the_chosen_site_Å": 0.7, "film's_change": {"furthest_move": "Zn by 1.05 Å", "move_over_0.5_Å": "2 Zn, 3 O and 2 In", "bonds_broken": "2 In–O and 3 Zn–O", "bonds_made": "3 In–O and 2 Zn–O"}, "atoms_within_3.5_Å_xyz": "F 0.00 0.00 0.00; In 0.72 -1.39 1.35; In -1.04 1.84 -0.40; O -2.36 0.28 -1.05; Ga -2.37 -1.16 0.08; O 0.77 2.34 -1.37; O -1.21 -2.33 1.07; O 0.11 2.49 1.37; O 1.97 -0.85 -2.12; O 1.26 -2.76 -0.44; O 2.71 -0.90 1.15; Zn 1.77 1.02 -2.39; Ga 0.69 -2.32 -2.14; O -0.07 -0.69 3.27", "its_own_atoms'_wavenumbers_cm⁻¹": [496, 183, 175], "formation_energy_eV": {"r²SCAN": -1.61, "HSE06": -1.52, "DD-PBE0": -1.19, "HISS": -1.35, "HSE06, relaxed": -1.57}, "of_which_the_images'_correction_in_r²SCAN_eV": 0.07, "to_add_for_a_free_energy_eV": {"against": "1 bar of F₂ and 0.2 bar of O₂"}}, {"charge": "−1", "starting_structures": "43, of which 30 shared their charge with a band, or had no bond to hold it", "it_is": "a fluoride ion, with two electrons trapped near it", "its_anions": [{"atom": "F", "its_metals_(and_how_many_O_each_has)": "Ga at 2.10 Å (4 O), In at 2.20 Å (5 O), In at 2.26 Å (2 O)", "Bader_charge_e": -0.81}], "trapped_electrons": {"of_the_highest_filled_level": "In with 2 O has 28% (and gains 0.82 e), In with 5 O has 6% (and gains 0.19 e)", "closest_of_those_metals": "In–In at 2.87 Å, against 3.26 in the perfect film"}, "from_the_chosen_site_Å": 0.08, "film's_change": {"furthest_move": "O by 1.13 Å", "move_over_0.5_Å": "3 O, 2 Zn and 1 In", "bonds_broken": "2 In–O and 2 Zn–O", "bonds_made": "3 In–O and 2 Zn–O"}, "atoms_within_3.5_Å_xyz": "F 0.00 0.00 0.00; Ga -1.80 -1.06 0.21; In 1.20 -1.11 1.47; In -0.49 2.19 -0.24; O -0.62 -2.22 1.22; O -2.52 -0.19 -1.28; O -2.50 -0.15 1.74; O 1.42 2.54 -1.23; O 3.00 -0.34 0.97; O 0.73 2.70 1.51; O 1.84 -2.58 -0.42; Ga 1.18 -2.15 -2.10; O -0.60 -2.45 -2.13; O 2.47 -0.70 -2.12; Zn -1.50 -0.91 -2.86; O -0.18 0.38 -3.37; O 0.41 -0.42 3.35", "its_own_atoms'_wavenumbers_cm⁻¹": [369, 254, 175], "trapped_electrons'_Kohn–Sham_level_from_the_conduction_edge_eV": {"r²SCAN": -0.16, "HSE06": -0.75, "DD-PBE0": -1.51, "HISS": -1.27, "HSE06, relaxed": -0.89}, "formation_energy_eV": {"r²SCAN": 0.51, "HSE06": 0.3, "DD-PBE0": -0.06, "HISS": 0.03, "HSE06, relaxed": 0.25}, "of_which_the_images'_correction_in_r²SCAN_eV": 0.05, "to_add_for_a_free_energy_eV": {"against": "1 bar of F₂ and 0.2 bar of O₂"}}], "between_the_charges'_forms_in_r²SCAN_Å": {"+1 and −1": 0.7}, "levels_from_the_conduction_edge_eV": {"(+1/−1)": {"r²SCAN": 1.06, "HSE06": 0.91, "DD-PBE0": 0.57, "HISS": 0.69, "HSE06, relaxed": 0.91}}, "stablest_of_these_charges_at_the_conduction_edge,_before_any_hop": {"r²SCAN": "+1", "HSE06": "+1", "DD-PBE0": "+1", "HISS": "+1", "HSE06, relaxed": "+1"}, "those_methods_agree_on_it": true, "formation_energy_of_this_site's_bare_vacancy,_before_any_settling_elsewhere,_by_charge_eV": {"+2": {"r²SCAN": 2.47, "HSE06": 2.51, "DD-PBE0": 3.24, "HISS": 3.37, "HSE06, relaxed": 2.5}, "0": {"r²SCAN": 2.98, "HSE06": 2.77, "DD-PBE0": 2.8, "HISS": 3.17, "HSE06, relaxed": 2.77}}, "energy_of_filling_it_from_½F₂,_with_electrons_at_the_conduction_edge_eV": {"from charge 0 to +1": {"r²SCAN": -4.59, "HSE06": -4.29, "DD-PBE0": -4.0, "HISS": -4.52, "HSE06, relaxed": -4.33}, "from charge +2 to +1": {"r²SCAN": -4.09, "HSE06": -4.03, "DD-PBE0": -4.43, "HISS": -4.72, "HSE06, relaxed": -4.06}}, "if_it_parts_into_that_vacancy_and_a_distant_ion": {"added_ions_compared_in_this_cell": 2, "formation_energy_of_the_lowest_at_−1_eV": {"r²SCAN": -3.34, "HSE06": -3.29, "DD-PBE0": -3.68, "HISS": -3.91, "HSE06, relaxed": -3.32}, "its_sum_with_the_neutral_vacancy's_eV": {"r²SCAN": -0.36, "HSE06": -0.52, "DD-PBE0": -0.87, "HISS": -0.74, "HSE06, relaxed": -0.55}, "that_sum_over_the_searched_form_at_−1_eV": {"r²SCAN": -0.87, "HSE06": -0.83, "DD-PBE0": -0.82, "HISS": -0.77, "HSE06, relaxed": -0.81}, "level_(+1/−1)_with_that_sum,_from_the_conduction_edge_eV": {"r²SCAN": 0.63, "HSE06": 0.5, "DD-PBE0": 0.16, "HISS": 0.3, "HSE06, relaxed": 0.51}}, "notes": ["At charge +1, this is the form into which it settled while its hops were searched, 0.09 eV under the first search's lowest in r²SCAN. ", "At charge −1, in r²SCAN, the highest filled level lies over the conduction edge or within 0.3 eV of it, so in a larger cell the band may take its electrons.", "In r²SCAN, HSE06, DD-PBE0, HISS and relaxed HSE06 it's a shallow donor here, unless the ion can leave its site behind, and this form at −1 is at most metastable."], "note_on_the_runs": "A run of rough relaxations has up to four, with the time of all and the steps of the longest.", "run_times": ["rough r²SCAN relaxations of a search, in our DFT code, 36 runs (161 atoms): 72 to 1,196 s each on 4 vCPUs (AMD EPYC, Intel Xeon).", "relaxations with a learned potential, and not DFT (161 atoms): 7 s on one shared H100.", "r²SCAN relaxation and single point, in our DFT code, 5 runs (161 atoms): 153 to 252 s each on 8 vCPUs (AMD EPYC, Intel Xeon).", "single points in HSE06, DD-PBE0, HISS, with the search for lower states, in our DFT code, 3 runs (161 atoms): 46 to 53 s each on one H100.", "HSE06 relaxation and single point, in our DFT code, 3 runs (161 atoms): 30 to 33 s each on one H100.", "r²SCAN force constants by finite differences, in our DFT code, 4 runs (161 atoms): 146 to 164 s each on 8 vCPUs (AMD EPYC).", "the molecule F₂ in each method, with its modes, in our DFT code (2 atoms): 199 s on 8 vCPUs (AMD EPYC).", "the molecule O₂ in each method, in our DFT code (2 atoms): 48 s on one H200.", "rough r²SCAN relaxations of a search, in our DFT code (161 atoms): 15 s on one H100.", "r²SCAN relaxation and single point, in our DFT code (161 atoms): 20 s on one H200.", "single points in HSE06, DD-PBE0, HISS, with the search for lower states, in our DFT code (161 atoms): 41 s on one H200.", "HSE06 relaxation and single point, in our DFT code (161 atoms): 20 s on one H200.", "single points in r²SCAN, HSE06, DD-PBE0, HISS, with the search for lower states, in our DFT code (161 atoms): 128 s on one H200.", "single points in HSE06, with the search for lower states, in our DFT code (161 atoms): 36 s on one H200."]}